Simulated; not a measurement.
{"material": "Al₀.₆₈₇₅Ga₀.₃₁₂₅As/Ge on Ge(110)", "family": "junctions between semiconductors of different families", "design": {"substrate": "Ge", "face": "110", "first": "Al0.6875Ga0.3125As", "second": "Ge"}, "junction": "Al₀.₆₈₇₅Ga₀.₃₁₂₅As/Ge on Ge(110)", "substrate": "Ge", "face": "110", "method": "VASP. Each layer is strained to the substrate's lattice and relaxed in r²SCAN+rVV10. Its band edges are HSE06's, plus the shift that spin–orbit coupling gives the valence edge in r²SCAN. A superlattice of the two, relaxed in r²SCAN, lines them up. An alloy's conduction edge is the centre of its lowest unfolded valley. Its valence edge comes from the centre of its cell's three top levels, split again by the standard three-band formula, with its parents' calculated splitting under this strain and the cell's own strength of spin–orbit coupling.", "check_against_measurements": {"summary": "Against 14 measured junctions between families, the barrier for holes missed by 0.38 eV on average and by up to 0.75. Ten have germanium or its tin alloy as one side, six of them from one laboratory, and all ten steps came out too large in size. Only two join a III–V to a II–VI, and both came out about 0.2 eV too small. The other two, with silicon and copper chloride, came out 0.6 eV too small, and silicon-rich layers were left out of these rules after that was seen. Ten were measured on (001), where the offset depends on the interface's make-up, and all were calculated on (110). Barriers for electrons missed by 0.34 on average, their changes were no better than predicting none, and the gaps weren't scored.", "properties": {"barrier for holes": {"bar": "missed, with values 0.38 eV off on average against a bar of 0.34, though its error in a change is 0.17 where predicting no change has 0.49", "least_change_taken_as_resolved": "0.65 eV"}}, "failed": {"barrier for electrons": "an error in a change of 0.34 eV, against a bar of 0.17 and 0.33 for predicting no change"}}, "limits": "The atoms are at rest and the interfaces abrupt. Each layer is taken as coherent and uniform, whether or not it could be grown so. This method's gaps are mostly too small, by up to about 0.3 eV in cubic III–V compounds, 0.5 in cubic II–VI ones and 0.9 in ZnO, so it can close a narrow gap that is really open. Real interfaces between families mix and dope each other, which is left out. Against the centre of the top levels in cells of 256 atoms, in r²SCAN without spin–orbit coupling, an alloy's valence edge was mostly within 0.04 eV, but up to 0.12 too low in alloys of very unlike anions, whose highest, partly localised level lay up to 0.18 above it. The small cell also mixes the valleys, so the conduction edge can lie 0.3 eV above the cell's lowest level, and is then uncertain by about 0.1.", "definition": "A barrier is the step in energy that a carrier meets in passing from the first layer into the second, as the mean of the superlattice's two interfaces. For electrons it is the second layer's conduction edge less the first's, and for holes the first layer's valence edge less the second's.", "barriers_eV": {"HSE06": {"electrons": -0.189, "holes": -1.044}, "HSE06 with spin–orbit coupling": {"electrons": -0.189, "holes": -1.043}}, "alignment_as_calculated": "of type I, with both carriers in the second layer, though its smaller barrier is near enough to zero for the method's error to change the type", "first_layer": {"material": "Al0.6875Ga0.3125As", "cell": "one special quasirandom structure of 32 atoms", "unstrained_a_by_Vegards_law_A": 5.661, "mean_strain_in_plane_percent": -0.19, "strain_along_growth_axis_percent": 0.14, "mean_tensile_stress_in_plane_GPa": -0.4, "mean_bond_lengths_A": {"Al–As": 2.449, "Ga–As": 2.45}, "band_gap_eV": {"HSE06": 2.045, "HSE06 with spin–orbit coupling": 1.948}, "HSE06_valleys_above_conduction_edge_eV": {"X": [0.01, 0.01, 0.0], "Δ": [0.11, 0.11, 0.09], "Γ": [0.34], "L": [0.45, 0.45, 0.44, 0.42]}, "splitting_of_top_two_valence_bands_from_its_parents_under_this_strain_eV": 0.016, "small_cells_own_highest_level_above_the_valence_edge_eV": -0.001, "structure_before_relaxing": {"cell_A": [[7.99, 0.0, 0.0], [0.0, 11.3, 0.0], [0.0, 0.0, 8.015]], "symbols": ["Al", "As", "Al", "As", "Ga", "As", "Al", "As", "Al", "As", "Al", "As", "Al", "As", "Ga", "As", "Al", "As", "Al", "As", "Al", "As", "Al", "As", "Al", "As", "Ga", "As", "Ga", "As", "Ga", "As"], "positions_A": [[0.0, 0.0, 1.002], [0.0, 1.412, 3.006], [1.998, 2.825, 3.006], [1.998, 4.238, 1.002], [0.0, 0.0, 5.01], [0.0, 1.412, 7.013], [1.998, 2.825, 7.013], [1.998, 4.238, 5.01], [0.0, 5.65, 1.002], [0.0, 7.062, 3.006], [1.998, 8.475, 3.006], [1.998, 9.888, 1.002], [0.0, 5.65, 5.01], [0.0, 7.062, 7.013], [1.998, 8.475, 7.013], [1.998, 9.888, 5.01], [3.995, 0.0, 1.002], [3.995, 1.412, 3.006], [5.993, 2.825, 3.006], [5.993, 4.238, 1.002], [3.995, 0.0, 5.01], [3.995, 1.412, 7.013], [5.993, 2.825, 7.013], [5.993, 4.238, 5.01], [3.995, 5.65, 1.002], [3.995, 7.062, 3.006], [5.993, 8.475, 3.006], [5.993, 9.888, 1.002], [3.995, 5.65, 5.01], [3.995, 7.062, 7.013], [5.993, 8.475, 7.013], [5.993, 9.888, 5.01]]}, "structure_after_relaxing": {"cell_A": [[7.99, 0.0, 0.0], [0.0, 11.3, 0.0], [0.0, 0.0, 8.017]], "symbols": ["Al", "As", "Al", "As", "Ga", "As", "Al", "As", "Al", "As", "Al", "As", "Al", "As", "Ga", "As", "Al", "As", "Al", "As", "Al", "As", "Al", "As", "Al", "As", "Ga", "As", "Ga", "As", "Ga", "As"], "positions_A": [[0.001, -0.004, 1.0], [0.0, 1.411, 3.005], [1.999, 2.826, 3.008], [1.996, 4.237, 1.002], [-0.0, -0.004, 5.013], [-0.001, 1.413, 7.016], [1.999, 2.827, 7.014], [1.995, 4.238, 5.011], [-0.002, 5.654, 1.003], [0.002, 7.06, 3.006], [1.995, 8.477, 3.007], [1.999, 9.885, 1.003], [-0.002, 5.657, 5.009], [0.0, 7.059, 7.015], [1.996, 8.478, 7.012], [2.0, 9.887, 5.008], [3.995, -0.002, 1.0], [3.995, 1.409, 3.006], [5.991, 2.826, 3.008], [5.995, 4.235, 1.001], [3.994, 0.004, 5.013], [3.996, 1.411, 7.016], [5.991, 2.826, 7.013], [5.995, 4.236, 5.011], [3.997, 5.649, 1.004], [3.993, 7.063, 3.005], [5.994, 8.475, 3.008], [5.992, 9.887, 1.002], [3.997, 5.656, 5.011], [3.996, 7.061, 7.017], [5.995, 8.476, 7.013], [5.989, 9.888, 5.011]]}}, "second_layer": {"material": "Ge", "cell": "four atoms", "unstrained_a_by_Vegards_law_A": 5.65, "mean_strain_in_plane_percent": 0.0, "strain_along_growth_axis_percent": -0.0, "mean_tensile_stress_in_plane_GPa": -0.1, "mean_bond_lengths_A": {"Ge–Ge": 2.447}, "band_gap_eV": {"HSE06": 0.812, "HSE06 with spin–orbit coupling": 0.716}, "HSE06_valleys_above_conduction_edge_eV": {"L": [-0.0, -0.0, 0.0, 0.0], "Γ": [0.09], "Δ": [0.24, 0.24, 0.24], "X": [0.44, 0.44, 0.44]}, "r2SCAN_splitting_of_top_two_valence_bands_eV": 0.0, "structure_before_relaxing": {"cell_A": [[3.995, 0.0, 0.0], [0.0, 5.65, 0.0], [0.0, 0.0, 3.995]], "symbols": ["Ge", "Ge", "Ge", "Ge"], "positions_A": [[0.0, 0.0, 0.999], [0.0, 1.412, 2.996], [1.998, 2.825, 2.996], [1.998, 4.238, 0.999]]}, "structure_after_relaxing": {"cell_A": [[3.995, 0.0, 0.0], [0.0, 5.65, 0.0], [0.0, 0.0, 3.995]], "symbols": ["Ge", "Ge", "Ge", "Ge"], "positions_A": [[0.0, 0.0, 0.999], [0.0, 1.412, 2.996], [1.998, 2.825, 2.996], [1.998, 4.238, 0.999]]}}, "superlattice_before_relaxing": {"cell_A": [[7.99, 0.0, 0.0], [0.0, 11.3, 0.0], [0.0, 0.0, 32.015]], "symbols": ["Al", "As", "Al", "As", "Ga", "As", "Al", "As", "Al", "As", "Al", "As", "Al", "As", "Ga", "As", "Al", "As", "Al", "As", "Al", "As", "Al", "As", "Al", "As", "Ga", "As", "Ga", "As", "Ga", "As", "Al", "As", "Al", "As", "Ga", "As", "Al", "As", "Al", "As", "Al", "As", "Al", "As", "Ga", "As", "Al", "As", "Al", "As", "Al", "As", "Al", "As", "Al", "As", "Ga", "As", "Ga", "As", "Ga", "As", "Ge", "Ge", "Ge", "Ge", "Ge", "Ge", "Ge", "Ge", "Ge", "Ge", "Ge", "Ge", "Ge", "Ge", "Ge", "Ge", "Ge", "Ge", "Ge", "Ge", "Ge", "Ge", "Ge", "Ge", "Ge", "Ge", "Ge", "Ge", "Ge", "Ge", "Ge", "Ge", "Ge", "Ge", "Ge", "Ge", "Ge", "Ge", "Ge", "Ge", "Ge", "Ge", "Ge", "Ge", "Ge", "Ge", "Ge", "Ge", "Ge", "Ge", "Ge", "Ge", "Ge", "Ge", "Ge", "Ge", "Ge", "Ge", "Ge", "Ge", "Ge", "Ge", "Ge", "Ge"], "positions_A": [[0.001, 11.296, 1.0], [0.0, 1.411, 3.005], [1.999, 2.826, 3.008], [1.996, 4.237, 1.002], [7.99, 11.296, 5.013], [7.99, 1.413, 7.016], [1.999, 2.827, 7.014], [1.995, 4.238, 5.011], [7.989, 5.654, 1.003], [0.002, 7.06, 3.006], [1.995, 8.477, 3.007], [1.999, 9.885, 1.003], [7.989, 5.657, 5.009], [0.0, 7.059, 7.015], [1.996, 8.478, 7.012], [2.0, 9.887, 5.008], [3.995, 11.298, 1.0], [3.995, 1.409, 3.006], [5.991, 2.826, 3.008], [5.995, 4.235, 1.001], [3.994, 0.004, 5.013], [3.996, 1.411, 7.016], [5.991, 2.826, 7.013], [5.995, 4.236, 5.011], [3.997, 5.649, 1.004], [3.993, 7.063, 3.005], [5.994, 8.475, 3.008], [5.992, 9.887, 1.002], [3.997, 5.656, 5.011], [3.996, 7.061, 7.017], [5.995, 8.476, 7.013], [5.989, 9.888, 5.011], [0.001, 11.296, 9.017], [0.0, 1.411, 11.022], [1.999, 2.826, 11.025], [1.996, 4.237, 9.02], [7.99, 11.296, 13.03], [7.99, 1.413, 15.033], [1.999, 2.827, 15.031], [1.995, 4.238, 13.028], [7.989, 5.654, 9.02], [0.002, 7.06, 11.023], [1.995, 8.477, 11.024], [1.999, 9.885, 9.02], [7.989, 5.657, 13.026], [0.0, 7.059, 15.032], [1.996, 8.478, 15.029], [2.0, 9.887, 13.025], [3.995, 11.298, 9.017], [3.995, 1.409, 11.023], [5.991, 2.826, 11.025], [5.995, 4.235, 9.018], [3.994, 0.004, 13.03], [3.996, 1.411, 15.033], [5.991, 2.826, 15.03], [5.995, 4.236, 13.028], [3.997, 5.649, 9.021], [3.993, 7.063, 11.022], [5.994, 8.475, 11.025], [5.992, 9.887, 9.019], [3.997, 5.656, 13.028], [3.996, 7.061, 15.034], [5.995, 8.476, 15.03], [5.989, 9.888, 13.028], [7.99, 0.0, 17.033], [7.99, 1.412, 19.03], [1.998, 2.825, 19.03], [1.998, 4.238, 17.033], [7.99, 0.0, 21.028], [7.99, 1.412, 23.026], [1.998, 2.825, 23.026], [1.998, 4.238, 21.028], [7.99, 0.0, 25.023], [7.99, 1.412, 27.021], [1.998, 2.825, 27.021], [1.998, 4.238, 25.023], [7.99, 0.0, 29.018], [7.99, 1.412, 31.016], [1.998, 2.825, 31.016], [1.998, 4.238, 29.018], [7.99, 5.65, 17.033], [7.99, 7.062, 19.03], [1.998, 8.475, 19.03], [1.998, 9.888, 17.033], [7.99, 5.65, 21.028], [7.99, 7.062, 23.026], [1.998, 8.475, 23.026], [1.998, 9.888, 21.028], [7.99, 5.65, 25.023], [7.99, 7.062, 27.021], [1.998, 8.475, 27.021], [1.998, 9.888, 25.023], [7.99, 5.65, 29.018], [7.99, 7.062, 31.016], [1.998, 8.475, 31.016], [1.998, 9.888, 29.018], [3.995, 0.0, 17.033], [3.995, 1.412, 19.03], [5.993, 2.825, 19.03], [5.993, 4.238, 17.033], [3.995, 0.0, 21.028], [3.995, 1.412, 23.026], [5.993, 2.825, 23.026], [5.993, 4.238, 21.028], [3.995, 0.0, 25.023], [3.995, 1.412, 27.021], [5.993, 2.825, 27.021], [5.993, 4.238, 25.023], [3.995, 0.0, 29.018], [3.995, 1.412, 31.016], [5.993, 2.825, 31.016], [5.993, 4.238, 29.018], [3.995, 5.65, 17.033], [3.995, 7.062, 19.03], [5.993, 8.475, 19.03], [5.993, 9.888, 17.033], [3.995, 5.65, 21.028], [3.995, 7.062, 23.026], [5.993, 8.475, 23.026], [5.993, 9.888, 21.028], [3.995, 5.65, 25.023], [3.995, 7.062, 27.021], [5.993, 8.475, 27.021], [5.993, 9.888, 25.023], [3.995, 5.65, 29.018], [3.995, 7.062, 31.016], [5.993, 8.475, 31.016], [5.993, 9.888, 29.018]]}, "superlattice_after_relaxing": {"cell_A": [[7.99, 0.0, 0.0], [0.0, 11.3, 0.0], [0.0, 0.0, 32.015]], "symbols": ["Al", "As", "Al", "As", "Ga", "As", "Al", "As", "Al", "As", "Al", "As", "Al", "As", "Ga", "As", "Al", "As", "Al", "As", "Al", "As", "Al", "As", "Al", "As", "Ga", "As", "Ga", "As", "Ga", "As", "Al", "As", "Al", "As", "Ga", "As", "Al", "As", "Al", "As", "Al", "As", "Al", "As", "Ga", "As", "Al", "As", "Al", "As", "Al", "As", "Al", "As", "Al", "As", "Ga", "As", "Ga", "As", "Ga", "As", "Ge", "Ge", "Ge", "Ge", "Ge", "Ge", "Ge", "Ge", "Ge", "Ge", "Ge", "Ge", "Ge", "Ge", "Ge", "Ge", "Ge", "Ge", "Ge", "Ge", "Ge", "Ge", "Ge", "Ge", "Ge", "Ge", "Ge", "Ge", "Ge", "Ge", "Ge", "Ge", "Ge", "Ge", "Ge", "Ge", "Ge", "Ge", "Ge", "Ge", "Ge", "Ge", "Ge", "Ge", "Ge", "Ge", "Ge", "Ge", "Ge", "Ge", "Ge", "Ge", "Ge", "Ge", "Ge", "Ge", "Ge", "Ge", "Ge", "Ge", "Ge", "Ge", "Ge", "Ge"], "positions_A": [[0.002, 11.256, 1.011], [0.0, 1.328, 3.038], [1.999, 2.736, 3.018], [1.997, 4.181, 1.029], [7.99, 11.217, 5.036], [7.99, 1.337, 7.031], [1.999, 2.749, 7.012], [1.995, 4.16, 5.012], [7.989, 5.609, 1.006], [0.003, 6.975, 3.037], [1.995, 8.387, 3.019], [1.999, 9.83, 1.029], [7.989, 5.576, 5.032], [-0.0, 6.983, 7.03], [1.996, 8.4, 7.016], [2.001, 9.809, 5.013], [3.994, 11.258, 1.009], [3.995, 1.327, 3.038], [5.991, 2.735, 3.018], [5.994, 4.179, 1.028], [3.993, -0.076, 5.035], [3.996, 1.336, 7.029], [5.991, 2.749, 7.012], [5.995, 4.159, 5.012], [3.997, 5.605, 1.009], [3.992, 6.977, 3.037], [5.993, 8.385, 3.021], [5.992, 9.833, 1.03], [3.996, 5.577, 5.035], [3.995, 6.985, 7.035], [5.994, 8.399, 7.018], [5.989, 9.81, 5.017], [0.001, 11.219, 9.024], [-0.0, 1.334, 11.025], [1.998, 2.746, 11.007], [1.996, 4.16, 9.011], [7.99, 11.202, 13.021], [7.99, 1.362, 14.999], [2.0, 2.785, 15.023], [1.994, 4.157, 12.998], [7.989, 5.575, 9.029], [0.002, 6.983, 11.029], [1.994, 8.396, 11.012], [1.998, 9.811, 9.017], [7.988, 5.569, 13.025], [0.0, 7.016, 15.009], [1.995, 8.452, 15.053], [2.001, 9.8, 13.003], [3.994, 11.221, 9.024], [3.995, 1.334, 11.025], [5.992, 2.746, 11.007], [5.995, 4.159, 9.01], [3.993, -0.091, 13.018], [3.996, 1.358, 15.001], [5.99, 2.785, 15.024], [5.995, 4.155, 12.999], [3.997, 5.569, 9.03], [3.992, 6.984, 11.026], [5.993, 8.396, 11.013], [5.992, 9.813, 9.015], [3.996, 5.569, 13.029], [3.995, 7.021, 15.008], [5.996, 8.451, 15.052], [5.989, 9.801, 13.007], [7.99, 0.023, 17.062], [7.99, 1.509, 19.015], [1.998, 2.923, 19.027], [1.997, 4.264, 16.987], [7.99, 0.084, 21.011], [7.99, 1.495, 23.013], [1.998, 2.908, 23.028], [1.998, 4.318, 21.031], [7.991, 0.083, 25.013], [7.991, 1.496, 27.01], [1.998, 2.91, 27.029], [1.998, 4.32, 25.027], [7.991, 0.1, 29.013], [7.99, 1.436, 31.057], [1.998, 2.845, 30.97], [1.998, 4.336, 29.025], [7.991, 5.675, 17.068], [7.991, 7.156, 19.017], [1.998, 8.567, 19.033], [1.998, 9.913, 16.998], [7.99, 5.732, 21.013], [7.991, 7.144, 23.013], [1.998, 8.558, 23.027], [1.998, 9.971, 21.031], [7.991, 5.734, 25.013], [7.991, 7.146, 27.01], [1.998, 8.56, 27.029], [1.998, 9.97, 25.027], [7.991, 5.75, 29.012], [7.99, 7.087, 31.055], [1.998, 8.495, 30.969], [1.998, 9.986, 29.024], [3.995, 0.022, 17.067], [3.995, 1.509, 19.017], [5.993, 2.924, 19.027], [5.994, 4.265, 16.988], [3.995, 0.084, 21.012], [3.995, 1.495, 23.013], [5.993, 2.908, 23.028], [5.993, 4.318, 21.031], [3.995, 0.083, 25.012], [3.995, 1.496, 27.009], [5.993, 2.91, 27.028], [5.993, 4.32, 25.027], [3.995, 0.1, 29.012], [3.996, 1.436, 31.055], [5.993, 2.846, 30.968], [5.993, 4.337, 29.024], [3.995, 5.673, 17.064], [3.995, 7.155, 19.015], [5.993, 8.567, 19.033], [5.993, 9.914, 16.997], [3.995, 5.732, 21.012], [3.995, 7.144, 23.012], [5.993, 8.557, 23.027], [5.993, 9.971, 21.031], [3.995, 5.734, 25.013], [3.995, 7.146, 27.01], [5.993, 8.56, 27.03], [5.993, 9.97, 25.027], [3.995, 5.75, 29.014], [3.996, 7.087, 31.058], [5.993, 8.497, 30.973], [5.993, 9.987, 29.026]]}, "run_times": ["r²SCAN+rVV10 relaxation of a strained layer in VASP, 2 runs (4 to 32 atoms): 65 to 975 s each on 16 vCPUs (Intel Xeon).", "r²SCAN and HSE06 levels of a strained layer in VASP, 2 runs (4 to 32 atoms): 246 to 1,057 s each on 16 vCPUs (Intel Xeon).", "r²SCAN levels of a strained layer, without and with spin–orbit coupling, in VASP, 2 runs (4 to 32 atoms): 62 to 653 s each on 16 vCPUs (AMD EPYC, Intel Xeon).", "r²SCAN relaxation of the superlattice in VASP (128 atoms): 1,497 s on 60 vCPUs (AMD EPYC)."]}